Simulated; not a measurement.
{"formula": "BaGaAlTe4", "space_group": "P4/nbm", "property": "lattice thermal conductivity", "of": {"temperature_K": 300}, "method": {"name": "the phonons' Boltzmann equation with three-phonon, four-phonon and isotope scattering, and wave-like tunnelling between branches, on forces from r²SCAN+rVV10", "program": "The DFT code, phono3py 4.13 and FourPhonon 1.3, with our own scripts for the force constants", "known_error": "In our test of r²SCAN near 300 K on 44 crystals that are bonded in three dimensions, it lay typically 13% above single crystals' measured values and 50% above polycrystals', and one in ten was off by a factor of 2."}, "notes": ["The crystal is taken as perfectly ordered, and any mixing of its elements on one kind of site, as in a solid solution, would usually lower the conductivity, and greatly if their masses differ widely.", "The conductivity is a mean over directions, for the perfect lattice as it is at 0 K, whether or not that survives to this temperature.", "The force constants were fitted to the forces in 72 randomly displaced supercells, with Born charges found by perturbation theory with r²SCAN.", "The strongest bonds set the cubic forces' share, which says little of a loosely held atom.", "The carriers' medians are weighted by the heat that each mode carries, and that of the free path needn't be the product of the other two. These medians follow whichever modes still carry the heat, so more scattering can raise them.", "Branches are counted from the lowest at each wavevector.", "The phonons' mesh has 539 wavevectors, and a listed mode's share of the heat is that of all its equivalent wavevectors together. The modes nearest Γ also stand for the longer waves that the mesh misses, so their shares, and those of the lowest frequencies, depend on the mesh.", "Tunnelling between branches is in the conductivity, and is left out of the shares of the heat and of the medians.", "Wavevectors q are in the reciprocal axes of the conventional cell.", "The values leave out spin–orbit coupling.", "The remaining notes are on the crystal's structure and ground state.", "The gap in r²SCAN+rVV10 is typically 20 to 30% too narrow, by our tests.", "With spin–orbit coupling a gap in r²SCAN+rVV10 is usually too narrow, so it needn't be nearer the real one than the gap without."], "caution": "Some of these results are doubtful; see the notes after them.", "structure": {"origin_choice": 2, "cell": {"a": 8.511, "c": 6.724}, "sites": [["Ba", "2a", 0.25, 0.25, 0], ["Ga", "2c", 0.75, 0.25, 0], ["Al", "2d", 0.75, 0.25, 0.5], ["Te", "8m", 0.0812, 0.9188, 0.2525]], "relaxed_in": "r²SCAN+rVV10", "starting_structure": "a calculated one, made by putting other elements into a structure from the Materials Project or the Crystallography Open Database and relaxing it with the learned potential PET-OMat"}, "values": {"conductivity_W_per_m_K": 1.8, "conductivity_by_axis_W_per_m_K": {"a": 1.5, "b": 1.5, "c": 2.5}, "isotopically_pure_conductivity_W_per_m_K": 1.9, "conductivity_in_100_nm_grains_W_per_m_K": 1.2, "conductivity_by_axis_within_one_100_nm_grain_W_per_m_K": {"a": 1.0, "b": 1.0, "c": 1.6}, "frequency_below_which_heat_is_carried_in_100_nm_grains_cm-1": {"50%": 36, "90%": 96}, "percent_of_heat_by_the_lowest_three_branches_in_100_nm_grains": 52, "lattice_thermal_diffusivity_mm2_per_s": 1.6, "isochoric_heat_capacity_MJ_per_m3_K": 1.14, "heat_carriers": {"median_free_path_nm": 38, "median_speed_km_per_s": 1.6, "median_lifetime_ps": 23, "percent_of_heat_capacity_that_carries_half_the_heat": 1.1}, "frequency_below_which_heat_is_carried_cm-1": {"50%": 28, "90%": 83}, "percent_of_heat_by_frequency_cm-1": {"0 to 20": 31, "20 to 40": 38, "40 to 60": 14, "60 to 80": 6, "80 to 100": 5, "100 to 120": 2, "over 120": 4}, "percent_of_heat_by_branch": {"1": 19, "2": 26, "3": 21, "4": 8, "5": 3, "6": 1, "7 to 42": 22}, "modes_that_carry_the_most_heat": [{"branch": 3, "at": "q = (0, 0, 1/11)", "equivalent_wavevectors": 2, "frequency_cm-1": 16, "speed_km_per_s": 3.5, "lifetime_ps": 150, "percent_of_heat": 4.8}, {"branch": 3, "at": "q = (1/7, 0, 1/11)", "equivalent_wavevectors": 8, "frequency_cm-1": 22, "speed_km_per_s": 2.9, "lifetime_ps": 39, "percent_of_heat": 3.8}, {"branch": 2, "at": "q = (1/7, 0, 1/11)", "equivalent_wavevectors": 8, "frequency_cm-1": 13, "speed_km_per_s": 1.8, "lifetime_ps": 96, "percent_of_heat": 3.5}, {"branch": 2, "at": "q = (1/7, 0, 0)", "equivalent_wavevectors": 4, "frequency_cm-1": 10, "speed_km_per_s": 1.7, "lifetime_ps": 130, "percent_of_heat": 2.9}, {"branch": 3, "at": "q = (1/7, 0, 0)", "equivalent_wavevectors": 4, "frequency_cm-1": 15, "speed_km_per_s": 2.7, "lifetime_ps": 50, "percent_of_heat": 2.6}, {"branch": 2, "at": "q = (1/7, 1/7, 1/11)", "equivalent_wavevectors": 8, "frequency_cm-1": 17, "speed_km_per_s": 1.7, "lifetime_ps": 69, "percent_of_heat": 2.1}, {"branch": 1, "at": "q = (1/7, 0, 1/11)", "equivalent_wavevectors": 8, "frequency_cm-1": 12, "speed_km_per_s": 1.7, "lifetime_ps": 64, "percent_of_heat": 2.1}, {"branch": 3, "at": "q = (1/7, 1/7, 1/11)", "equivalent_wavevectors": 8, "frequency_cm-1": 26, "speed_km_per_s": 2.7, "lifetime_ps": 28, "percent_of_heat": 2.1}], "heat_capacity_weighted_anharmonic_linewidth_percent_of_frequency": 1.2, "cubic_forces_at_classical_thermal_displacements_percent_of_harmonic": 20, "four_phonon_percent_of_heat_carrying_phonons_scattering": 8, "tunnelling_percent_of_conductivity": 4}, "ground_state": {"method": "r²SCAN+rVV10", "program": "dft", "energy_above_hull_meV_per_atom": 0, "magnetic_order": "none"}, "notes_on_the_results": {"notes": ["The conductivity would be 10% higher without four-phonon scattering, and 1% lower in the relaxation-time approximation.", "Our own correction for the longest sound waves, which phono3py's mesh samples poorly, gives 12% of the conductivity.", "The grains' walls are taken to scatter every phonon. The conductivity in grains includes 0.08 W/(m K) of tunnelling, which was calculated again with the walls' scattering added to the modes' widths. The values by axis within one grain include tunnelling.", "Tunnelling isn't calculated again for the mean values without four-phonon scattering and with one isotope of each element, but is held at 0.08 W/(m K).", "By the fitted force constants, the lowest optical mode at Γ is 29 cm⁻¹, with 56% of its kinetic energy on Ba and 44% on Te; and the lowest mode of the waves that double the cell, at X, is 29 cm⁻¹, with 65% of its kinetic energy on Te, 22% on Ba and 11% on Ga. Under 40 cm⁻¹ the fit can be off by tens of cm⁻¹, and can hide a weak instability. A mode can be low because its atoms are heavy, so these shares needn't show which atom is held most loosely.", "A separate calculation of its harmonic spectrum, by frozen waves, found no imaginary mode at its own wavevectors."]}, "run_times": {"this_property": ["Drawing of randomly displaced supercells: 2 s on 4 vCPUs (AMD EPYC).", "r²SCAN+rVV10 single point, 76 runs: from 10 s (42 atoms, 4 k-points) to 48 s (70 atoms, 9 k-points) on 16 vCPUs, summing to 25 min.", "r²SCAN DFPT permittivity and Born charges with their ground state (14 atoms, 54 k-points, further k-points of its own for the field's response): 64 s on 16 vCPUs (AMD EPYC).", "phono3py and FourPhonon, phonon Boltzmann transport with three-phonon scattering and randomly sampled four-phonon processes, after a fit of force constants to given forces (14 atoms, 539 three-phonon q-points): 2.7 min on 16 vCPUs (AMD EPYC).", "Together these used 7.7 vCPU-hours."]}}